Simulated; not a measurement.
{"formula": "Ba3SiAs4", "space_group": "Pnma", "property": "electric field gradients and quadrupole couplings", "method": {"name": "r²SCAN+rVV10", "program": "dft", "known_error": "In our tests on 74 crystals, 83 quadrupole couplings of various elements lay typically 10% from the measured ones, and within 25% four times in five, though small ones can be far off."}, "notes": ["The gradients are for atoms at rest. Vzz is the tensor's principal value of largest size. A coupling is the size of eQVzz/h, for the isotope's tabulated quadrupole moment Q (Stone, IAEA, INDC(NDS)-0833, 2021). A site's number counts its element's sites in the structure's order.", "The remaining notes are on the crystal's structure and ground state.", "The gap in r²SCAN+rVV10 is typically 20 to 30% too narrow, by our tests."], "caution": "Some of these results are doubtful; see the notes after them.", "values": {"sites": {"Ba1": {"Vzz_1e21_V_per_m2": -6.78, "asymmetry": 0.63, "isotope": "137Ba", "quadrupole_coupling_size_MHz": 38.7, "highest_NQR_line_MHz": 20.6}, "Ba2": {"Vzz_1e21_V_per_m2": 11.0, "asymmetry": 0.46, "isotope": "137Ba", "quadrupole_coupling_size_MHz": 62.6, "highest_NQR_line_MHz": 32.4}, "Si": {"Vzz_1e21_V_per_m2": -2.59, "asymmetry": 0.55}, "As1": {"Vzz_1e21_V_per_m2": 14.9, "asymmetry": 0.41, "Vzz_axis": "towards a neighbouring Si", "isotope": "75As", "quadrupole_coupling_size_MHz": 112, "highest_NQR_line_MHz": 57.5}, "As2": {"Vzz_1e21_V_per_m2": 16.3, "asymmetry": 0.15, "Vzz_axis": "towards a neighbouring Si", "isotope": "75As", "quadrupole_coupling_size_MHz": 123, "highest_NQR_line_MHz": 61.5}, "As3": {"Vzz_1e21_V_per_m2": 23.4, "asymmetry": 0.8, "Vzz_axis": "at 41° to its shortest bond (to Si)", "isotope": "75As", "quadrupole_coupling_size_MHz": 176, "highest_NQR_line_MHz": 96.9}}}, "structure": {"cell": {"a": 8.595, "b": 10.958, "c": 10.051}, "sites": [["Ba", "4c", 0.1645, 0.25, 0.0892], ["Ba", "8d", 0.0301, 0.547, 0.3126], ["Si", "4c", 0.2722, 0.25, 0.5545], ["As", "4c", 0.051, 0.25, 0.4184], ["As", "4c", 0.2146, 0.25, 0.7771], ["As", "8d", 0.1335, 0.551, 0.9709]], "relaxed_in": "r²SCAN+rVV10", "starting_structure": "a calculated one from the Alexandria database"}, "ground_state": {"method": "r²SCAN+rVV10", "program": "dft", "energy_above_hull_meV_per_atom": 9, "magnetic_order": "none"}, "notes_on_the_results": {"notes": ["By Löwdin's projections, As1's p orbital along the axis of Vzz holds 1.09 electrons, and the two across it 1.40 each on average; As2's p orbital along the axis of Vzz holds 1.11 electrons, and the two across it 1.38 each on average; As3's p orbital along the axis of Vzz holds 0.94 electrons, and the two across it 1.34 each on average. These counts move charge from anions to cations, so they compare only between sites with like neighbours, and to about 0.03 electron. In our tests such counts followed large changes of a gradient, but not always those of about 10%.", "Where the asymmetry is near 1, Vzz's sign and axis say little."]}, "run_times": {"this_property": ["r²SCAN+rVV10 single point with electric field gradients (32 atoms, 54 k-points): 25 s on 16 vCPUs (AMD EPYC).", "r²SCAN+rVV10 single point (32 atoms, 54 k-points): 62 s on 16 vCPUs (AMD EPYC).", "Together these used 23 vCPU-minutes."]}}